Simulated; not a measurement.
{"series": "The ions of LaEt2X, in the gas", "what_changes": "the ligand X", "about": "These values are gathered from the members' own records, and the series may have further members that aren't given here. A pair of members is compared in the methods that have both. The methods disagree on it if two put it in opposite orders, each by more than any stated margin, and it's otherwise too close to tell if one is within that margin. Signs are counted likewise. A percentage is null where the mean size is within the margin. Agreement between methods doesn't show that they're right.", "quantities": [{"quantity": "the vertical ionisation energy, in eV", "methods_and_checks": ["Single points in PySCF, in a triple-zeta basis with diffuse functions (quadruple zeta for CCSD(T)), on ωB97X-D3(BJ) structures, with a shared spin–orbit shift and, unless the value is vertical, zero-point energy. A member may never have been made. The check that follows covers only the members that are marked as within it. On 24 measured vertical ionisation energies of transition metals' compounds (d⁰ and d¹⁰ halides and oxides, metallocenes and two carbonyls), ωB97M-V is off by a mean of 0.22 eV (2.3%), which passes the limit of 5% that was set beforehand, as do its trends."], "members": [{"member": "LaHEt2 (X = H)", "note": "LaHEt2 has 2 further La–C contacts at a bonding distance (2.90 Å) and 2 further La–H contacts at a bonding distance (2.46 Å).", "ωB97M-V": 7.88, "PBE0-D3(BJ)": 7.56, "r²SCAN-D4": 7.36, "B2GP-PLYP-D3(BJ)": 7.78, "CCSD(T)": 7.85}, {"member": "LaEt3 (X = Et)", "note": "LaEt3 has 3 further La–C contacts at a bonding distance (2.90 Å) and 3 further La–H contacts at a bonding distance (2.45 Å).", "ωB97M-V": 7.49, "PBE0-D3(BJ)": 7.16, "r²SCAN-D4": 6.94, "B2GP-PLYP-D3(BJ)": 7.38, "CCSD(T)": 7.45}, {"member": "LaEt2(NH2) (X = NH2, amido)", "note": "LaEt2(NH2) has 2 further La–C contacts at a bonding distance (2.91 Å) and 2 further La–H contacts at a bonding distance (2.51 Å).", "ωB97M-V": 7.57, "PBE0-D3(BJ)": 7.24, "r²SCAN-D4": 7.05, "B2GP-PLYP-D3(BJ)": 7.46, "CCSD(T)": 7.54}, {"member": "LaEt2(OH) (X = OH, hydroxo)", "note": "LaEt2(OH) has 2 further La–C contacts at a bonding distance (2.91, 2.92 Å) and 2 further La–H contacts at a bonding distance (2.51 Å).", "ωB97M-V": 7.59, "PBE0-D3(BJ)": 7.29, "r²SCAN-D4": 7.08, "B2GP-PLYP-D3(BJ)": 7.49, "CCSD(T)": 7.57}], "agreement": {"margin": 0.05, "all methods": {"on_each_member's_sign": {"agree": 4, "disagree": 0}, "on_each_pair's_order": {"agree": 5, "disagree": 0, "too_close_to_tell": 1}}, "PBE0-D3(BJ) against ωB97M-V": {"on_each_member's_sign": {"agree": 4, "disagree": 0}, "on_each_pair's_order": {"agree": 5, "disagree": 0, "too_close_to_tell": 1}, "mean_difference": -0.32, "mean_absolute_difference_as_percent_of_the_mean_size": 4.2, "mean_absolute_difference_in_changes_between_members_as_percent_of_their_mean_size": 8.4}, "r²SCAN-D4 against ωB97M-V": {"on_each_member's_sign": {"agree": 4, "disagree": 0}, "on_each_pair's_order": {"agree": 5, "disagree": 0, "too_close_to_tell": 1}, "mean_difference": -0.525, "mean_absolute_difference_as_percent_of_the_mean_size": 6.9, "mean_absolute_difference_in_changes_between_members_as_percent_of_their_mean_size": 10.1}, "B2GP-PLYP-D3(BJ) against ωB97M-V": {"on_each_member's_sign": {"agree": 4, "disagree": 0}, "on_each_pair's_order": {"agree": 5, "disagree": 0, "too_close_to_tell": 1}, "mean_difference": -0.105, "mean_absolute_difference_as_percent_of_the_mean_size": 1.4, "mean_absolute_difference_in_changes_between_members_as_percent_of_their_mean_size": 3.4}, "CCSD(T) against ωB97M-V": {"on_each_member's_sign": {"agree": 4, "disagree": 0}, "on_each_pair's_order": {"agree": 5, "disagree": 0, "too_close_to_tell": 1}, "mean_difference": -0.03, "mean_absolute_difference_as_percent_of_the_mean_size": 0.4, "mean_absolute_difference_in_changes_between_members_as_percent_of_their_mean_size": 5.0}}}, {"quantity": "the adiabatic ionisation energy, in eV", "methods_and_checks": ["Single points in PySCF, in a triple-zeta basis with diffuse functions (quadruple zeta for CCSD(T)), on ωB97X-D3(BJ) structures, with a shared spin–orbit shift and, unless the value is vertical, zero-point energy. A member may never have been made. Each ion has the lowest form that any start reached. Other isomers weren't searched for, and may lie lower. The check that follows covers only the members that are marked as within it. On 23 measured adiabatic ionisation energies of transition metals' compounds (small oxides, carbonyls, Cp compounds and three monofluorides), ωB97M-V is off by a mean of 0.22 eV (2.9%), which passes the limit of 5% that was set beforehand, as do its trends."], "members": [{"member": "LaHEt2 (X = H)", "note": "LaHEt2 has 2 further La–C contacts at a bonding distance (2.90 Å) and 2 further La–H contacts at a bonding distance (2.46 Å).", "ωB97M-V": 6.92, "PBE0-D3(BJ)": 6.84, "r²SCAN-D4": 6.73, "B2GP-PLYP-D3(BJ)": 6.84, "CCSD(T)": 6.91}, {"member": "LaEt3 (X = Et)", "note": "LaEt3 has 3 further La–C contacts at a bonding distance (2.90 Å) and 3 further La–H contacts at a bonding distance (2.45 Å).", "ωB97M-V": 6.61, "PBE0-D3(BJ)": 6.49, "r²SCAN-D4": 6.4, "B2GP-PLYP-D3(BJ)": 6.52, "CCSD(T)": 6.61}, {"member": "LaEt2(NH2) (X = NH2, amido)", "note": "LaEt2(NH2) has 2 further La–C contacts at a bonding distance (2.91 Å) and 2 further La–H contacts at a bonding distance (2.51 Å).", "ωB97M-V": 6.55, "PBE0-D3(BJ)": 6.43, "r²SCAN-D4": 6.3, "B2GP-PLYP-D3(BJ)": 6.47, "CCSD(T)": 6.56}, {"member": "LaEt2(OH) (X = OH, hydroxo)", "note": "LaEt2(OH) has 2 further La–C contacts at a bonding distance (2.91, 2.92 Å) and 2 further La–H contacts at a bonding distance (2.51 Å).", "ωB97M-V": 6.57, "PBE0-D3(BJ)": 6.46, "r²SCAN-D4": 6.33, "B2GP-PLYP-D3(BJ)": 6.51, "CCSD(T)": 6.58}], "agreement": {"margin": 0.05, "all methods": {"on_each_member's_sign": {"agree": 4, "disagree": 0}, "on_each_pair's_order": {"agree": 3, "disagree": 0, "too_close_to_tell": 3}}, "PBE0-D3(BJ) against ωB97M-V": {"on_each_member's_sign": {"agree": 4, "disagree": 0}, "on_each_pair's_order": {"agree": 4, "disagree": 0, "too_close_to_tell": 2}, "mean_difference": -0.108, "mean_absolute_difference_as_percent_of_the_mean_size": 1.6, "mean_absolute_difference_in_changes_between_members_as_percent_of_their_mean_size": 11.3}, "r²SCAN-D4 against ωB97M-V": {"on_each_member's_sign": {"agree": 4, "disagree": 0}, "on_each_pair's_order": {"agree": 4, "disagree": 0, "too_close_to_tell": 2}, "mean_difference": -0.222, "mean_absolute_difference_as_percent_of_the_mean_size": 3.3, "mean_absolute_difference_in_changes_between_members_as_percent_of_their_mean_size": 18.3}, "B2GP-PLYP-D3(BJ) against ωB97M-V": {"on_each_member's_sign": {"agree": 4, "disagree": 0}, "on_each_pair's_order": {"agree": 3, "disagree": 0, "too_close_to_tell": 3}, "mean_difference": -0.0775, "mean_absolute_difference_as_percent_of_the_mean_size": 1.2, "mean_absolute_difference_in_changes_between_members_as_percent_of_their_mean_size": 7.8}, "CCSD(T) against ωB97M-V": {"on_each_member's_sign": {"agree": 4, "disagree": 0}, "on_each_pair's_order": {"agree": 3, "disagree": 0, "too_close_to_tell": 3}, "mean_difference": 0.0025, "mean_absolute_difference_as_percent_of_the_mean_size": 0.1, "mean_absolute_difference_in_changes_between_members_as_percent_of_their_mean_size": 6.1}}}, {"quantity": "the adiabatic electron affinity, in eV", "methods_and_checks": ["Single points in PySCF, in a triple-zeta basis with diffuse functions (quadruple zeta for CCSD(T)), on ωB97X-D3(BJ) structures, with a shared spin–orbit shift and, unless the value is vertical, zero-point energy. A member may never have been made. Each ion has the lowest form that any start reached. Other isomers weren't searched for, and may lie lower. The check that follows covers only the members that are marked as within it. On 36 measured adiabatic electron affinities of transition metals' compounds (mostly oxides and carbonyls, with only two halides), ωB97M-V is off by a mean of 0.20 eV (9.8%), which passes the limit of 12% that was set beforehand, as do its trends."], "members": [{"member": "LaHEt2 (X = H)", "note": "LaHEt2 has 2 further La–C contacts at a bonding distance (2.90 Å) and 2 further La–H contacts at a bonding distance (2.46 Å).", "ωB97M-V": 0.31, "PBE0-D3(BJ)": 0.43, "r²SCAN-D4": 0.46, "B2GP-PLYP-D3(BJ)": 0.41, "CCSD(T)": 0.49}, {"member": "LaEt3 (X = Et)", "note": "LaEt3 has 3 further La–C contacts at a bonding distance (2.90 Å) and 3 further La–H contacts at a bonding distance (2.45 Å).", "ωB97M-V": 0.08, "PBE0-D3(BJ)": 0.18, "r²SCAN-D4": 0.19, "B2GP-PLYP-D3(BJ)": 0.18, "CCSD(T)": 0.27}, {"member": "LaEt2(NH2) (X = NH2, amido)", "note": "LaEt2(NH2) has 2 further La–C contacts at a bonding distance (2.91 Å) and 2 further La–H contacts at a bonding distance (2.51 Å).", "ωB97M-V": 0.18, "PBE0-D3(BJ)": 0.31, "r²SCAN-D4": 0.33, "B2GP-PLYP-D3(BJ)": 0.3, "CCSD(T)": 0.38}, {"member": "LaEt2(OH) (X = OH, hydroxo)", "note": "LaEt2(OH) has 2 further La–C contacts at a bonding distance (2.91, 2.92 Å) and 2 further La–H contacts at a bonding distance (2.51 Å).", "ωB97M-V": 0.21, "PBE0-D3(BJ)": 0.33, "r²SCAN-D4": 0.35, "B2GP-PLYP-D3(BJ)": 0.33, "CCSD(T)": 0.41}], "agreement": {"margin": 0.05, "all methods": {"on_each_member's_sign": {"agree": 4, "disagree": 0}, "on_each_pair's_order": {"agree": 5, "disagree": 0, "too_close_to_tell": 1}}, "PBE0-D3(BJ) against ωB97M-V": {"on_each_member's_sign": {"agree": 4, "disagree": 0}, "on_each_pair's_order": {"agree": 5, "disagree": 0, "too_close_to_tell": 1}, "mean_difference": 0.118, "mean_absolute_difference_as_percent_of_the_mean_size": 60.3, "mean_absolute_difference_in_changes_between_members_as_percent_of_their_mean_size": 12.5}, "r²SCAN-D4 against ωB97M-V": {"on_each_member's_sign": {"agree": 4, "disagree": 0}, "on_each_pair's_order": {"agree": 5, "disagree": 0, "too_close_to_tell": 1}, "mean_difference": 0.138, "mean_absolute_difference_as_percent_of_the_mean_size": 70.5, "mean_absolute_difference_in_changes_between_members_as_percent_of_their_mean_size": 18.1}, "B2GP-PLYP-D3(BJ) against ωB97M-V": {"on_each_member's_sign": {"agree": 4, "disagree": 0}, "on_each_pair's_order": {"agree": 5, "disagree": 0, "too_close_to_tell": 1}, "mean_difference": 0.11, "mean_absolute_difference_as_percent_of_the_mean_size": 56.4, "mean_absolute_difference_in_changes_between_members_as_percent_of_their_mean_size": 11.1}, "CCSD(T) against ωB97M-V": {"on_each_member's_sign": {"agree": 4, "disagree": 0}, "on_each_pair's_order": {"agree": 5, "disagree": 0, "too_close_to_tell": 1}, "mean_difference": 0.193, "mean_absolute_difference_as_percent_of_the_mean_size": 98.7, "mean_absolute_difference_in_changes_between_members_as_percent_of_their_mean_size": 9.7}}}, {"quantity": "the peak of the total cross section for ionisation by electrons, in Å²", "methods_and_checks": ["The binary-encounter-Bethe (BEB) model, on PySCF's Hartree–Fock orbitals with its threshold moved to DFT's ionisation energy, or on G₀W₀'s levels from ωB97X-D3(BJ). Both have core potentials beyond Ne. On 1 measured peak cross section of a transition metal's compound, BEB on Hartree–Fock's levels is off by 0.30 Å² (2.0%), but that is too few to judge."], "members": [{"member": "LaHEt2 (X = H)", "note": "LaHEt2 has 2 further La–C contacts at a bonding distance (2.90 Å) and 2 further La–H contacts at a bonding distance (2.46 Å).", "BEB on Hartree–Fock's levels": 18.5, "BEB on G₀W₀'s levels": 20.3}, {"member": "LaEt3 (X = Et)", "note": "LaEt3 has 3 further La–C contacts at a bonding distance (2.90 Å) and 3 further La–H contacts at a bonding distance (2.45 Å).", "BEB on Hartree–Fock's levels": 24.0, "BEB on G₀W₀'s levels": 26.7}, {"member": "LaEt2(NH2) (X = NH2, amido)", "note": "LaEt2(NH2) has 2 further La–C contacts at a bonding distance (2.91 Å) and 2 further La–H contacts at a bonding distance (2.51 Å).", "BEB on Hartree–Fock's levels": 20.3, "BEB on G₀W₀'s levels": 23.0}, {"member": "LaEt2(OH) (X = OH, hydroxo)", "note": "LaEt2(OH) has 2 further La–C contacts at a bonding distance (2.91, 2.92 Å) and 2 further La–H contacts at a bonding distance (2.51 Å).", "BEB on Hartree–Fock's levels": 19.5, "BEB on G₀W₀'s levels": 21.8}], "agreement": {"BEB on G₀W₀'s levels against BEB on Hartree–Fock's levels": {"on_each_member's_sign": {"agree": 4, "disagree": 0}, "on_each_pair's_order": {"agree": 6, "disagree": 0}, "mean_difference": 2.38, "mean_absolute_difference_as_percent_of_the_mean_size": 11.5, "mean_absolute_difference_in_changes_between_members_as_percent_of_their_mean_size": 17.9}}}, {"quantity": "the mean static electronic polarisability, in Å³", "methods_and_checks": ["ωB97M-V without its VV10 term, in PySCF, with all electrons in x2c-TZVPPall and diffuse functions. The polarisability is the electronic part alone, from the dipole in small static fields. The check that follows covers only the members that are marked as within it. On 16 measured polarisabilities (of hydrides, halides, three metallocenes and OsO4), ωB97M-V is off by a mean of 0.31 Å³ (3.6%), which passes the limit of 6% that was set beforehand, as do its trends."], "members": [{"member": "LaHEt2 (X = H)", "note": "LaHEt2 has 2 further La–C contacts at a bonding distance (2.90 Å) and 2 further La–H contacts at a bonding distance (2.46 Å).", "ωB97M-V": 16.4}, {"member": "LaEt3 (X = Et)", "note": "LaEt3 has 3 further La–C contacts at a bonding distance (2.90 Å) and 3 further La–H contacts at a bonding distance (2.45 Å).", "ωB97M-V": 19.7}, {"member": "LaEt2(NH2) (X = NH2, amido)", "note": "LaEt2(NH2) has 2 further La–C contacts at a bonding distance (2.91 Å) and 2 further La–H contacts at a bonding distance (2.51 Å).", "ωB97M-V": 17.1}, {"member": "LaEt2(OH) (X = OH, hydroxo)", "note": "LaEt2(OH) has 2 further La–C contacts at a bonding distance (2.91, 2.92 Å) and 2 further La–H contacts at a bonding distance (2.51 Å).", "ωB97M-V": 15.8}]}]}